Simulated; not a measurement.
{"material": "amorphous SiO₂/largely crystalline HfO₂ with an oxide layer of 50% Ca and 50% Nb, at 3.6×10¹⁴ cations/cm²", "family": "thinner and thicker dipole layers between amorphous silica and largely crystalline hafnia", "design": {"dopant": "Ca", "codopant": "Nb", "share": 50, "cations": 4}, "added_cations_1e14_per_cm2": {"Ca": 1.81, "Nb": 1.81}, "method": "Learned potentials made this structure. NEP89 quenched the two films, and PET-MAD relaxed them, and then, with every mass set to 25 u, melted the middle of the stack at 5000 K, held it at 3200 K for 4.5 ps, cooled it to 1400 K in 9 ps and then to 100 K, and relaxed it. r²SCAN at 500 eV (PAW, Γ point, dipole correction) then relaxed it for up to 12 steps, towards 0.12 eV/Å. Atoms tagged 0 stayed where the potentials put them, and those tagged 2 moved as one body. The undoped stacks' and crystalline oxides' values were calculated beforehand in the DFT code, with the same PAW files. A threshold shift is the vacuum step of a blank, which is the same stack with a layer of HfO₂, less this stack's. The blank's layer has as many cations as this one. What HSE06 adds to the blank is taken from a blank with eight. No cell was tested for whether bonds still join the silica to the hafnia.", "check_against_measurements": "At this dose the method failed its check. With La, Al and Y, mean shifts from the blank were 0.165 V off, where predicting no shift gives 0.166, though the three came out in the measured order. From the stack with no layer, which wasn't the check's zero, they were 0.05 V off. The measured values were interpolated or scaled from other doses, and the other elements and quantities are unchecked at this one. No measured shift was compared for Ca. No measured shift was compared for Nb.", "limits": "There is no silicon channel, gate metal or fixed charge, and the layer was put at the interface by hand. The potentials have no explicit long-range electrostatics. PET-MAD's energies favour large dipoles more than r²SCAN's do, so it probably exaggerates differences between layers. The slab's free faces can set its gap. The melt's height is fixed by an assumed volume for each oxide, which the added thickness mostly repeats.", "note": "This is one small glass. Its step scatters from glass to glass by 0.6 to 1.2 V, depending on the layer, so only the mean of many is a prediction. A state's shares are as the DFT code divides it among the atoms, and another division would give other shares.", "zero_of_the_shifts": "The blank only adds HfO₂ to HfO₂, which should shift nothing, yet its vacuum step lies 0.21 ± 0.05 V from that of the stack with no layer, for an unknown cause. So the zero of these shifts is unsure by about that much, and those from the blank were mostly more negative than the measured ones.", "threshold_shift_of_all_cells_V": {"mean": -0.224, "standard_error": 0.067, "cells": 128, "mean_from_the_stack_with_no_layer": -0.011}, "r2SCAN": {"vacuum_step_hafnia_less_silica_eV": -2.627, "slab_gap_eV": 2.097, "highest_filled_state_shares": {"O": 0.95, "Si": 0.03, "Hf": 0.0, "Ca": 0.02, "Nb": 0.0}, "lowest_empty_state_shares": {"O": 0.3, "Si": 0.0, "Hf": 0.05, "Ca": 0.0, "Nb": 0.65}, "threshold_shift_V": 1.507, "largest_force_left_eV_per_angstrom": 0.349, "dopants": {"Ca": {"effective_coordination_number": 4.13, "oxygen_bond_angstrom": 2.352, "share_of_its_oxygens_on_Si": 0.33, "share_of_its_oxygens_on_Hf": 0.67}, "Nb": {"effective_coordination_number": 5.06, "oxygen_bond_angstrom": 1.937, "share_of_its_oxygens_on_Si": 0.2, "share_of_its_oxygens_on_Hf": 0.8}}, "Si_O_Si_bridges": 45, "oxygens_on_one_Si": 6, "O_O_bonds": 0}, "HSE06_on_that_structure": {"vacuum_step_hafnia_less_silica_eV": -2.757, "slab_gap_eV": 3.246}, "structure_from_the_learned_potentials": {"cell_angstrom": [10.5, 10.5, 28.0], "elements": "O O O O Si O O Si O O O Si O O Si O O Si O O O O O O O O O O Si O Si O Si O O Si O Si O O O O Si O Si O O Si O O Si Si Si O O Si O O O O O Si Si O Si Si O Si Si Si O O O O O O O O O O O Hf Hf O Hf Hf O O O O O O O O O O O O O Hf O Hf O Hf O O O Hf O O O O Hf O O O O O Hf O Hf O Hf Hf Hf Hf Hf Hf Hf Hf O O O Hf Hf O O Hf O O O Hf O Hf O O Ca O Nb O O Nb O O Ca", "tags": "10111101010011110011001101001001100010001001010101010111000000010100100111211111222121211122212122222212121112221111221211211111212212222222111211111111111", "positions_angstrom": [[1.127, 1.966, 10.023], [8.316, 8.392, 5.547], [4.469, 4.826, 12.63], [10.37, 9.254, 11.744], [1.398, 2.96, 11.355], [6.54, 6.101, 14.26], [6.318, 6.711, 5.369], [3.806, 1.312, 11.982], [1.421, 1.264, 5.622], [6.516, 0.93, 10.141], [6.534, 1.057, 6.048], [5.37, 5.598, 6.06], [5.228, 9.152, 10.311], [4.196, 5.076, 9.749], [8.73, 9.187, 11.584], [0.012, 6.195, 12.832], [9.181, 1.003, 5.689], [1.27, 0.757, 8.92], [7.882, 10.444, 12.164], [7.629, 2.492, 11.991], [0.269, 9.429, 5.823], [5.67, 9.144, 5.855], [8.182, 7.921, 12.476], [3.479, 7.516, 9.181], [2.613, 5.385, 7.664], [6.474, 4.721, 10.918], [7.86, 4.992, 8.225], [8.038, 2.604, 7.405], [4.976, 5.325, 11.172], [3.978, 0.631, 5.823], [2.709, 4.539, 6.279], [9.472, 6.061, 10.27], [4.039, 8.106, 10.608], [3.137, 3.019, 6.576], [5.168, 0.045, 8.121], [8.206, 8.943, 8.448], [1.201, 9.794, 9.608], [0.126, 0.5, 6.206], [1.202, 4.577, 5.687], [2.591, 0.856, 7.993], [1.119, 4.553, 10.922], [9.595, 8.329, 7.869], [6.825, 8.054, 6.13], [4.847, 6.943, 11.393], [2.78, 1.459, 6.492], [3.877, 0.809, 10.406], [8.992, 4.563, 5.885], [7.838, 3.931, 11.348], [10.44, 6.802, 5.895], [3.008, 2.75, 11.743], [10.389, 5.257, 6.368], [1.227, 8.8, 10.883], [3.793, 6.082, 8.504], [1.117, 7.209, 10.626], [8.878, 3.702, 10.106], [6.85, 1.132, 11.722], [3.939, 5.173, 5.392], [8.042, 10.459, 7.882], [7.034, 8.044, 7.759], [0.086, 0.824, 7.818], [4.993, 6.322, 7.461], [9.786, 8.22, 6.254], [7.77, 4.099, 6.875], [8.291, 8.938, 10.043], [9.235, 4.966, 9.094], [5.167, 0.145, 9.706], [6.305, 4.276, 6.217], [5.329, 0.082, 6.498], [0.316, 5.946, 11.248], [7.97, 1.132, 6.77], [10.423, 5.112, 8.002], [2.795, 8.808, 11.403], [7.51, 1.796, 16.965], [1.947, 3.444, 18.589], [5.753, 7.036, 22.577], [9.982, 1.769, 16.958], [4.668, 7.019, 18.835], [2.292, 5.3, 16.981], [4.621, 0.021, 18.994], [9.979, 8.874, 17.002], [8.516, 1.785, 20.815], [1.796, 8.782, 22.204], [4.382, 0.033, 21.104], [3.499, 3.687, 15.118], [9.629, 3.535, 21.104], [6.102, 5.287, 18.452], [5.794, 5.279, 20.621], [9.921, 0.057, 18.966], [9.184, 6.784, 15.146], [4.685, 8.965, 17.003], [8.195, 7.031, 22.63], [2.943, 0.032, 22.628], [3.266, 5.283, 20.816], [4.691, 3.558, 18.852], [0.502, 7.034, 22.576], [9.934, 3.491, 18.985], [5.753, 3.532, 22.579], [0.545, 8.781, 20.618], [2.943, 3.532, 22.631], [1.795, 5.282, 22.203], [8.194, 0.032, 22.628], [7.048, 8.781, 22.205], [1.942, 7.079, 18.614], [1.796, 1.78, 22.204], [3.326, 6.704, 15.059], [0.544, 5.283, 20.617], [9.921, 6.998, 18.851], [0.816, 8.773, 18.48], [7.193, 7.041, 18.671], [3.266, 1.784, 20.815], [8.518, 8.782, 20.814], [8.515, 5.284, 20.814], [8.679, 7.077, 17.174], [7.618, 5.226, 17.0], [7.213, 3.523, 18.808], [4.662, 1.615, 17.053], [8.194, 3.534, 22.631], [5.794, 1.774, 20.622], [3.418, 7.096, 17.125], [0.543, 1.774, 20.62], [4.603, 5.299, 14.532], [7.173, 0.033, 18.786], [7.046, 1.781, 22.206], [6.084, 8.757, 18.475], [6.078, 1.806, 18.502], [3.452, 3.497, 17.133], [0.823, 1.76, 18.464], [0.878, 5.258, 18.478], [4.38, 3.534, 21.108], [8.644, 0.04, 17.385], [2.943, 7.032, 22.629], [5.794, 8.78, 20.621], [2.006, 0.04, 18.82], [9.632, 0.033, 21.102], [7.046, 5.282, 22.206], [3.266, 8.782, 20.814], [0.503, 3.534, 22.573], [4.381, 7.034, 21.105], [5.753, 0.034, 22.577], [0.502, 0.033, 22.576], [7.51, 8.826, 16.932], [8.692, 3.509, 17.402], [4.865, 5.274, 16.803], [9.632, 7.033, 21.102], [2.27, 8.944, 16.924], [3.026, 0.558, 13.134], [0.921, 5.916, 14.862], [0.6, 2.672, 12.706], [8.245, 6.407, 13.55], [5.406, 1.309, 12.449], [10.151, 5.061, 16.903], [3.417, 0.017, 17.459], [8.378, 4.784, 12.636], [2.244, 1.549, 16.808], [1.928, 1.946, 14.256]]}, "structure_after_r2SCAN": {"cell_angstrom": [10.5, 10.5, 28.0], "elements": "O O O O Si O O Si O O O Si O O Si O O Si O O O O O O O O O O Si O Si O Si O O Si O Si O O O O Si O Si O O Si O O Si Si Si O O Si O O O O O Si Si O Si Si O Si Si Si O O O O O O O O O O O Hf Hf O Hf Hf O O O O O O O O O O O O O Hf O Hf O Hf O O O Hf O O O O Hf O O O O O Hf O Hf O Hf Hf Hf Hf Hf Hf Hf Hf O O O Hf Hf O O Hf O O O Hf O Hf O O Ca O Nb O O Nb O O Ca", "tags": "10111101010011110011001101001001100010001001010101010111000000010100100111211111222121211122212122222212121112221111221211211111212212222222111211111111111", "positions_angstrom": [[1.094, 1.94, 10.067], [8.316, 8.392, 5.547], [4.728, 4.501, 12.378], [10.398, 9.232, 11.721], [1.497, 3.031, 11.275], [6.75, 5.842, 14.054], [6.318, 6.711, 5.369], [3.791, 1.277, 11.907], [1.421, 1.264, 5.622], [6.521, 0.819, 10.145], [6.534, 1.057, 6.048], [5.37, 5.598, 6.06], [5.228, 9.066, 10.335], [4.328, 5.035, 9.661], [8.755, 9.147, 11.578], [0.135, 6.184, 12.624], [9.181, 1.003, 5.689], [1.27, 0.757, 8.92], [7.926, 10.422, 12.192], [7.54, 2.46, 11.914], [0.269, 9.429, 5.823], [5.67, 9.144, 5.855], [8.254, 7.875, 12.47], [3.473, 7.477, 9.227], [2.613, 5.385, 7.664], [6.722, 4.852, 10.831], [7.86, 4.992, 8.225], [8.038, 2.604, 7.405], [5.151, 5.276, 11.04], [3.978, 0.631, 5.823], [2.709, 4.539, 6.279], [9.443, 6.046, 10.266], [4.042, 8.024, 10.658], [3.137, 3.019, 6.576], [5.168, 0.045, 8.121], [8.206, 8.943, 8.448], [1.266, 9.809, 9.616], [0.126, 0.5, 6.206], [1.202, 4.577, 5.687], [2.591, 0.856, 7.993], [1.242, 4.594, 10.726], [9.595, 8.329, 7.869], [6.825, 8.054, 6.13], [4.84, 6.839, 11.43], [2.78, 1.459, 6.492], [3.875, 0.714, 10.366], [8.992, 4.563, 5.885], [7.942, 3.852, 11.261], [10.44, 6.802, 5.895], [3.084, 2.733, 11.576], [10.389, 5.257, 6.368], [1.246, 8.781, 10.843], [3.793, 6.082, 8.504], [1.079, 7.248, 10.375], [8.984, 3.628, 10.033], [6.827, 1.049, 11.712], [3.939, 5.173, 5.392], [8.042, 10.459, 7.882], [7.034, 8.044, 7.759], [0.086, 0.824, 7.818], [4.993, 6.322, 7.461], [9.786, 8.22, 6.254], [7.77, 4.099, 6.875], [8.298, 8.932, 10.046], [9.235, 4.966, 9.094], [5.17, 0.048, 9.696], [6.305, 4.276, 6.217], [5.329, 0.082, 6.498], [0.399, 5.963, 11.054], [7.97, 1.132, 6.77], [10.423, 5.112, 8.002], [2.775, 8.675, 11.462], [7.774, 1.371, 16.499], [2.218, 2.991, 18.202], [6.025, 6.591, 22.117], [10.276, 1.283, 16.458], [4.909, 6.585, 18.361], [2.674, 4.891, 16.714], [4.879, -0.42, 18.543], [10.188, 8.483, 16.59], [8.788, 1.34, 20.354], [2.068, 8.337, 21.743], [4.654, -0.412, 20.644], [3.542, 3.335, 14.761], [9.902, 3.09, 20.644], [6.418, 4.836, 18.02], [6.066, 4.835, 20.161], [10.173, -0.348, 18.516], [9.461, 6.35, 14.89], [4.911, 8.574, 16.544], [8.467, 6.586, 22.169], [3.215, -0.412, 22.167], [3.539, 4.838, 20.355], [4.98, 3.102, 18.457], [0.774, 6.59, 22.115], [10.186, 3.033, 18.526], [6.025, 3.087, 22.118], [0.817, 8.336, 20.158], [3.216, 3.087, 22.171], [2.067, 4.837, 21.743], [8.466, -0.413, 22.167], [7.32, 8.337, 21.744], [2.138, 6.696, 18.188], [2.068, 1.336, 21.743], [3.578, 6.298, 14.727], [0.816, 4.838, 20.157], [10.164, 6.506, 18.369], [1.058, 8.379, 18.028], [7.41, 6.659, 18.262], [3.538, 1.339, 20.354], [8.79, 8.337, 20.354], [8.787, 4.839, 20.353], [8.878, 6.764, 16.789], [8.01, 4.837, 16.654], [7.502, 3.08, 18.342], [4.927, 1.183, 16.613], [8.466, 3.089, 22.17], [6.066, 1.33, 20.161], [3.602, 6.756, 16.726], [0.815, 1.329, 20.159], [4.848, 4.909, 14.269], [7.432, -0.384, 18.342], [7.318, 1.336, 21.745], [6.306, 8.356, 18.019], [6.36, 1.396, 18.045], [3.717, 3.068, 16.741], [1.075, 1.328, 18.024], [1.134, 4.79, 18.005], [4.653, 3.089, 20.647], [8.882, -0.365, 16.92], [3.216, 6.587, 22.168], [6.066, 8.336, 20.16], [2.278, -0.382, 18.4], [9.904, -0.411, 20.642], [7.318, 4.838, 21.745], [3.538, 8.338, 20.354], [0.775, 3.09, 22.113], [4.654, 6.59, 20.644], [6.026, -0.411, 22.116], [0.774, -0.412, 22.115], [7.702, 8.442, 16.47], [8.995, 3.058, 16.897], [5.238, 4.665, 16.369], [9.904, 6.588, 20.642], [2.488, 8.56, 16.497], [2.909, 0.494, 12.961], [1.16, 5.004, 14.252], [0.795, 3.024, 12.759], [8.439, 6.223, 13.346], [5.378, 1.193, 12.444], [10.614, 4.291, 16.323], [3.678, -0.391, 17.018], [8.648, 4.555, 12.547], [2.496, 1.137, 16.425], [1.731, 1.624, 14.242]]}, "run_times": ["melt and quench of 2 cells with the learned potential PET-MAD, 64 runs (155 atoms): 2,238 to 5,243 s each on 4 vCPUs (AMD EPYC, Intel Xeon).", "r²SCAN relaxation, 128 runs (155 atoms): 98 to 640 s each on 16 vCPUs (AMD EPYC, Intel Xeon).", "HSE06 single point, 4 runs (155 atoms): 400 to 647 s each on 16 vCPUs (AMD EPYC)."]}